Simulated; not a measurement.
{"formula": "Li4CrU3S8", "space_group": "C2/m", "property": "plasma frequency and Fermi velocity", "method": {"name": "r²SCAN", "program": "The DFT code and BoltzTraP2 26.3.1", "known_error": "In our tests on 28 metals, its plasma frequencies missed the measured ones by 13% in the median and were mostly too high, most of all in the magnets Fe and FeSn, at 1.7 and 2.6 times the measured."}, "notes": ["BoltzTraP2 interpolated the bands from 1305 irreducible k-points. The sums over the Fermi surface are at 300 K, without spin–orbit coupling. The plasma frequency is Drude's, unscreened. All electrons are taken to have one mean free path λ, which isn't calculated. Correlations that make electrons heavier are left out.", "In reality an actinide's 5f bands are much changed by spin–orbit coupling and by correlation, which are left out, so these figures are only a rough guide wherever those bands reach the Fermi level.", "These are the figures of the magnetic order that is given, and can change much with that order.", "The remaining notes are on the crystal's structure and ground state.", "A partly filled 5f shell has several states in r²SCAN, and a calculation can end in one that is up to 0.1 eV per atom above the lowest, with another gap and another ranking of the magnetic orders. An order of the 5f electrons can distort a crystal far more here than it really does: in our tests it strained a cubic one by 3.5%.", "The ground state's moments on uranium are the spins alone, without the orbital moments that spin–orbit coupling brings. The real moments on uranium, and their order, may be quite different, or they may vanish.", "r²SCAN puts the filled 5f levels of uranium too high and the empty ones too low, which can close a gap, and then makes its magnetic order unreliable.", "Without a U, r²SCAN can turn an insulating sulfide or selenide with moments into a metal, as r²SCAN did GaV₄S₈ in our tests, though most such metals had no gap in HSE06 either.", "r²SCAN can give a metal moments that are too large, or that the real one lacks, and can choose the wrong order."], "caution": "The crystal's structure or ground state is in some doubt; see the notes after the results.", "values": {"plasma_frequency_eV": 1.49, "rms_fermi_velocity_1e5_m_per_s": 3.01, "resistivity_times_mean_free_path_1e-16_ohm_m2": 68.4, "lowest_plasma_frequency_eV": 0.39, "highest_plasma_frequency_eV": 1.9, "resistivity_times_mean_free_path_along_best_axis_1e-16_ohm_m2": 41.2, "resistivity_times_mean_free_path_along_worst_axis_1e-16_ohm_m2": 978, "spin_polarisation_of_current_percent": 100}, "structure": {"cell": {"a": 13.277, "b": 7.714, "c": 7.605, "beta": 123.52}, "sites": [["Li", "2a", 0, 0, 0], ["Li", "2b", 0, 0.5, 0], ["Li", "4f", 0.25, 0.25, 0.5], ["Cr", "2c", 0, 0, 0.5], ["U", "2d", 0, 0.5, 0.5], ["U", "4e", 0.25, 0.25, 0], ["S", "4i", 0.2498, 0, 0.2581], ["S", "4i", 0.266, 0, 0.7626], ["S", "8j", 0, 0.2298, 0.2625]], "relaxed_in": "r²SCAN", "starting_structure": "a calculated one from the Alexandria database"}, "ground_state": {"method": "r²SCAN", "program": "dft", "energy_above_hull_meV_per_atom": 50, "magnetic_order": "ferromagnetic", "kind_of_order_is_decided_in_this_method": false}, "notes_on_the_results": {"notes": ["The plasma frequency is 1.90 eV at 21° from the normal to the ab plane, 1.70 along b and 0.39 along [10−1], with a root mean square of 1.49.", "The resistivity times λ is 41.2 × 10⁻¹⁶ Ω m² at 21° from the normal to the ab plane, 53.9 along b and 978 along [10−1], with a harmonic mean of 68.4.", "The mean plasma frequency is 1.49 eV for the majority spin and 0.00 eV for the minority spin, which add in squares. In these sums the two spins have 0.19 and 0.00 states per eV and atom. With one relaxation time, the current's spin polarisation is 100%, in favour of the majority spin.", "The remaining notes are on the crystal's structure and ground state.", "The crystal's relaxation began in space group R-3m with 16 atoms in the primitive cell, and didn't keep that symmetry.", "The magnetic order is undecided, since the lowest states are too close to rank with confidence."]}, "run_times": {"this_property": ["r²SCAN single point with band energies, 9 runs (16 atoms, 700 k-points, spin-polarised): from 2.8 min to 4.8 min (both of those: bands at 320 k-points) on 16 vCPUs (Intel Xeon), summing to 33 min.", "BoltzTraP2, band interpolation and Boltzmann transport, 4 runs (16 atoms, 9 bands): from 3 s (68 irreducible k-points) to 11 s (1,305 irreducible k-points) on 4 vCPUs (AMD EPYC), summing to 21 s.", "Together these used 8.8 vCPU-hours."]}}